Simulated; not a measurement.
{"formula": "SrVO3", "space_group": "Cmcm", "property": "magnetic ordering temperature, exchange couplings and magnons", "method": {"name": "r²SCAN+U (U = 1 eV on V) fit to collinear orders' energies, with a classical Monte Carlo", "program": "The DFT code and UppASD 6.0.2", "known_error": "On oxides and fluorides with a U it was mostly too low, and came within a quarter of the measured ordering temperature for 7 of 9 in our first test but only 1 of 11 in a second, where it gave 0.1 to 2 times the measured one, and it was far too high for a ferromagnetic iodide."}, "notes": ["These values belong to the calculated collinear order, which may well not be the real one, and another order would have others.", "The couplings are from the energies of collinear orders, with the relaxed crystal held. 15 runs were made, in cells of up to 20 atoms. The k-meshes have 24 to 48 points.", "The model leaves out anisotropy, which can hold a collinear order against a small gain.", "The Curie–Weiss temperature is much rougher than an ordering temperature, and can have the wrong sign where couplings compete.", "A coupling's neighbours are the number of such pairs that an atom of its first site has, on average.", "With the same couplings, quantum spins S would have mean-field and Curie–Weiss temperatures (S + 1)/S times as large as these classical ones.", "With a U the couplings and magnons may still be too strong. Classical spins order too low, which can hide that in the temperature.", "The remaining notes are on the crystal's structure and ground state.", "r²SCAN+U can choose the wrong magnetic order, or give one to a crystal that really has none.", "A U can give moments to a compound with one d electron that really has none, as it does the metal SrVO₃, and VO₂, whose ions really pair."], "caution": "Some of these results are doubtful; see the notes after them.", "structure": {"cell": {"a": 5.6, "b": 12.199, "c": 5.352}, "sites": [["Sr", "4c", 0, 0.1096, 0.25], ["V", "4c", 0, 0.4451, 0.25], ["O", "4c", 0, 0.3081, 0.25], ["O", "8e", 0.2802, 0, 0]], "relaxed_in": "r²SCAN+U (U = 1 eV on V)", "starting_structure": "a guess, made by putting other elements into another crystal's structure, and relaxing or resizing it with learned potentials"}, "values": {"curie_temperature_K": null, "mean_field_temperature_K": 92, "curie_weiss_temperature_K": 92, "model_keeps_the_order": false, "magnon_bandwidth_meV": null, "mean_spins_with_what_they_induce_μB": {"V": 1.0}, "chief_couplings": [{"pair": "V–V", "distance_Å": 2.99, "neighbours": 2, "J_meV": 11.6}, {"pair": "V–V", "distance_Å": 5.35, "neighbours": 2, "J_meV": 0.24}, {"pair": "V–V", "distance_Å": 5.6, "neighbours": 2, "J_meV": -0.03}, {"pair": "V–V", "distance_Å": 6.14, "neighbours": 4, "J_meV": 0.0}, {"pair": "V–V", "distance_Å": 6.35, "neighbours": 4, "J_meV": 0.0}, {"pair": "V–V", "distance_Å": 6.71, "neighbours": 4, "J_meV": 0.02}]}, "ground_state": {"method": "r²SCAN+U", "program": "dft", "energy_above_hull_meV_per_atom": 67, "magnetic_order": "ferromagnetic", "kind_of_order_is_decided_in_this_method": false}, "notes_on_the_results": {"notes": ["They are fitted to E = −Σ J e·e over pairs of unit vectors, so a positive J favours parallel spins. There are 6 couplings, out to 6.7 Å, which take in those of longer bonds. The fit misses the energies by 0.00 meV per spin, where those energies span 23 meV per spin.", "All of one atom's couplings add up to: V +23.8 meV.", "Cooled in UppASD, the model ends in a spiral or canted state, 0.02 meV per spin below this order. That gain is 0.2% of the cooled state's energy. In that state the V–V pairs at 5.60 Å that are parallel in this order have a mean cosine of −0.77, and the V–V pairs at 6.71 Å that are parallel in this order have a mean cosine of +0.34.", "In a classical Monte Carlo (UppASD) the cooled state orders at 6.3 K, against 92 K in mean field. Since that state isn't the collinear order that was calculated, only the mean-field figure, which is nearly the same for both, is given as a value. Its couplings of over a twentieth of the strongest join the spins only into chains. The Monte Carlo's figure then rests on what little holds the order together, and on the shape of the sample that was simulated, so it isn't given as a value. Whether and where the real crystal orders would also depend on quantum fluctuations and on the anisotropy, which is left out.", "The remaining notes are on the crystal's structure and ground state.", "The crystal lies 67 meV per atom above another structure of this formula, one built by analogy with a form of CaVO₃, in space group Cmmm.", "Another structure of this formula, a measured one (COD 1512117) in space group Pm-3m, lies 56 meV per atom below the crystal.", "The magnetic order is undecided, since the lowest states are too close to rank with confidence.", "The gap depends on the order: in r²SCAN+U and on the same k-points, another state, with opposed spins and no net moment, has a gap that is 0.06 eV wider."]}, "run_times": {"this_property": ["r²SCAN+U single point, 14 runs (spin-polarised): from 10 s (10 atoms, 48 k-points) to 48 s (20 atoms, 32 k-points) on 4 vCPUs (AMD EPYC), summing to 6.4 min.", "r²SCAN+U single point (20 atoms, 32 k-points, spin-polarised): 8 s on 16 vCPUs (AMD EPYC).", "UppASD, classical Heisenberg Monte Carlo temperature scan with the model's ground state (2 spins and 18 couplings per cell, supercells of some thousands of spins): 17 s on 16 vCPUs (AMD EPYC).", "Together these used 32 vCPU-minutes."]}}